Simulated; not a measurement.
{"formula": "YMnO4", "space_group": "I4_1/amd", "property": "band gap", "method": {"name": "HSE06, without phonons or spin–orbit coupling", "program": "dft", "known_error": "In our tests on 44 magnetic insulators of 3d metals, HSE06 missed the measured gap, mostly an edge of absorption, by 0.7 eV on average, and was usually too wide."}, "notes": ["HSE06's band edges were sought on its k-mesh, at points where the ground state's bands lie at or near their edges, and where its own levels pointed to a narrower gap. So a place that symmetry doesn't fix is usually taken from those bands, and is only rough.", "Excitations within a partly filled d shell can absorb light far below this gap.", "Coordinates of k are in the reciprocal axes of the conventional cell.", "The remaining notes are on the crystal's structure and ground state.", "r²SCAN+U can choose the wrong magnetic order, or give one to a crystal that really has none."], "caution": "The crystal's structure or ground state is in some doubt; see the notes after the results.", "structure": {"origin_choice": 2, "cell": {"a": 7.105, "c": 6.214}, "sites": [["Y", "4a", 0, 0.75, 0.125], ["Mn", "4b", 0, 0.25, 0.375], ["O", "16h", 0, 0.069, 0.1993]], "relaxed_in": "r²SCAN+U (U = 1.7 eV on Mn)", "starting_structure": "a calculated one from the Alexandria database"}, "values": {"band_gap_eV": 3.1, "gap_type": "indirect", "valence_top_at": "zone-boundary point k = (1, 0, 0)", "conduction_bottom_at": "Γ", "least_direct_gap_eV": 3.25, "least_direct_gap_at": "near k = (0.01, 0, 0.77)", "sizes_of_the_largest_moments_within_atomic_spheres_μB": {"Mn": 1.55}}, "ground_state": {"method": "r²SCAN+U", "program": "dft", "energy_above_hull_meV_per_atom": 133, "band_gap_eV": 1.71, "magnetic_order": "antiferromagnetic"}, "notes_on_the_results": {"notes": ["The remaining notes are on the crystal's structure and ground state.", "In rougher runs, whose k-points may differ, another magnetic order lies only 1.4 meV per Mn above the one that is given, and has a gap in r²SCAN+U that is about 0.4 eV narrower."]}, "run_times": {"this_property": ["HSE06 single point with band energies (12 atoms, 45 k-points, bands at 7 k-points, spin-polarised): 31 s on 16 vCPUs (AMD EPYC)."]}}